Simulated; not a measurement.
{"material": "amorphous Sc₁O₁.₀₉N₀.₂₇ on Si", "family": "amorphous insulators on silicon, germanium and other cubic channels", "design": {"channel": "Si", "host": "Sc", "guest": null, "share": 0.4, "nitrogen": 0.2}, "what": "one periodic stack of amorphous Sc₁O₁.₀₉N₀.₂₇ and Si(001), with two interfaces", "formula": "Sc51N17O67Si88", "method": "A stack is periodic, with two abrupt interfaces on Si(001), and has no native oxide, interlayer, hydrogen or fixed charge. The insulator has just enough extra anions to take the electrons of the faces' cut bonds. The insulator was melted and quenched between the faces by the learned potential PET-MAD, with every mass set to 25 u, under restraints that keep the channel whole, its back bonds free of anions, the anions apart and the film unpolarised. Then r²SCAN relaxed it for up to about eight steps at one k-point, with the channel's inner planes held, and lined up the two sides by the potentials at their atoms. The insulator's edges are medians over 6 cells of the glass alone, which PET-MAD quenched and r²SCAN relaxed. They are from PBE0 with 1/ε∞ of exact exchange, in one snapshot of PET-MAD's zero-point and 300 K vibrations. The channel's edges are HSE06's at r²SCAN's lattice, with the valence edge raised as spin–orbit coupling raises r²SCAN's. The code is our DFT code, but for the channel's lattice and spin–orbit shift and the glass's ε∞, which are VASP's.", "check_against_measurements": {"summary": "This method failed its check, against internal photoemission from one group on 12 channels and photoemission from seven groups on silicon. Between channels, a change in the insulator's conduction edge over the channel's valence edge was 0.68 eV off (root mean square), where 0.5 was allowed and predicting no change gives 0.70. A change of insulator was 0.69 eV off for electrons, against 0.64, and 0.87 for holes, against 0.92. Without silica, both were about twice as far off as predicting no change. Against internal photoemission, the conduction edges of insulators other than silica lay 0.5 eV too low on silicon, on average, and 0.5 eV too high on germanium. Barriers for holes were 0.7 eV too high on average, and Al₂O₃'s and HfO₂'s on silicon 0.9 to 2.3 eV too high. Nine of the alloy channels weren't compared, SiGe among them. The channel's gap, which the barrier for electrons subtracts, is unchecked, as are the density, the permittivity and the bonds.", "properties": {}}, "caveats": ["The potential feels no long-range field, and it sets where the ions near the interface end up, and so the interface's dipole. Melting eight pairs again in r²SCAN moved their mean barriers by up to 0.7 eV, and the standard errors leave that out.", "A stack has a gap if r²SCAN gives it over 0.3 eV at its one k-point. The others are averaged in, and the mean is unsound if they are the majority.", "By our own rule, a cell is partly crystallised if its cations' strongest Bragg peak is over half a perfect crystal's. Glassy ones have 0.15 to 0.4 of it, and some lie between.", "The hybrid's gaps of these glasses can miss those of real films by about 2 eV either way. Silica's is 9.9 eV against a measured 8.9 (Afanas'ev and Stesmans, 2000)."], "against_photoemission": "This very pair wasn't compared. In the check's Sc₂O₃ on Si, the insulator's conduction edge over the channel's valence edge is 0.33 eV below one group's measured value, and the barrier for holes is 0.51 eV above what follows from that group's gap of the insulator. Nitrogen moves the valence edge, and this design may miss by another amount.", "this_stack": {"electron_barrier_ev": 1.494, "hole_barrier_ev": 1.647, "r2scan_gap_at_one_k_point_ev": 1.074}, "mean_of_all_stacks": {"electron_barrier_ev": 1.102, "hole_barrier_ev": 2.039, "percent_with_a_gap": 90.0}, "partly_crystallised": false, "strongest_bragg_peak_of_the_cations": 0.317, "mean_atom_of_the_channel_faces": {"bonds_to_insulator_anions": 2.0, "bonds_to_insulator_cations": 0.0, "bonds_along_the_face": 0.0, "share_with_under_four_bonds": 0.0}, "largest_force_left_ev_angstrom": 0.114, "quench_ps": 14.1, "structure_from_learned_potential": {"lattice_angstrom": [[10.88, 0.0, 0.0], [0.0, 10.88, 0.0], [0.0, 0.0, 30.002]], "sites_fractional": [["Si", 0.9693, 0.9866, 0.4549], ["Si", 0.2641, 0.2702, 0.4547], ["Si", 0.0348, 0.5161, 0.4624], ["Si", 0.2301, 0.7402, 0.4554], ["Si", 0.536, 0.021, 0.4582], ["Si", 0.7346, 0.2402, 0.4575], ["Si", 0.4678, 0.4769, 0.4512], ["Si", 0.7762, 0.7657, 0.454], ["Si", 0.1279, 0.38, 0.4089], ["Si", 0.3809, 0.1243, 0.4124], ["Si", 0.1216, 0.881, 0.4107], ["Si", 0.3653, 0.6257, 0.4078], ["Si", 0.6188, 0.3704, 0.409], ["Si", 0.8712, 0.1317, 0.4087], ["Si", 0.6275, 0.8732, 0.4097], ["Si", 0.881, 0.6151, 0.4121], ["Si", 0.0016, 0.2523, 0.3639], ["Si", 0.2516, 0.0021, 0.3652], ["Si", 0.9996, 0.7492, 0.3647], ["Si", 0.2482, 0.5004, 0.3614], ["Si", 0.4983, 0.2463, 0.363], ["Si", 0.75, 0.001, 0.3631], ["Si", 0.4992, 0.749, 0.364], ["Si", 0.7489, 0.4985, 0.3649], ["Si", 0.125, 0.125, 0.3173], ["Si", 0.375, 0.375, 0.3173], ["Si", 0.125, 0.625, 0.3173], ["Si", 0.375, 0.875, 0.3173], ["Si", 0.625, 0.125, 0.3173], ["Si", 0.875, 0.375, 0.3173], ["Si", 0.625, 0.625, 0.3173], ["Si", 0.875, 0.875, 0.3173], ["Si", 0.0, 0.0, 0.272], ["Si", 0.25, 0.25, 0.272], ["Si", 0.0, 0.5, 0.272], ["Si", 0.25, 0.75, 0.272], ["Si", 0.5, 0.0, 0.272], ["Si", 0.75, 0.25, 0.272], ["Si", 0.5, 0.5, 0.272], ["Si", 0.75, 0.75, 0.272], ["Si", 0.125, 0.375, 0.2266], ["Si", 0.375, 0.125, 0.2266], ["Si", 0.125, 0.875, 0.2266], ["Si", 0.375, 0.625, 0.2266], ["Si", 0.625, 0.375, 0.2266], ["Si", 0.875, 0.125, 0.2266], ["Si", 0.625, 0.875, 0.2266], ["Si", 0.875, 0.625, 0.2266], ["Si", 0.0, 0.25, 0.1813], ["Si", 0.25, 0.0, 0.1813], ["Si", 0.0, 0.75, 0.1813], ["Si", 0.25, 0.5, 0.1813], ["Si", 0.5, 0.25, 0.1813], ["Si", 0.75, 0.0, 0.1813], ["Si", 0.5, 0.75, 0.1813], ["Si", 0.75, 0.5, 0.1813], ["Si", 0.125, 0.125, 0.136], ["Si", 0.375, 0.375, 0.136], ["Si", 0.125, 0.625, 0.136], ["Si", 0.375, 0.875, 0.136], ["Si", 0.625, 0.125, 0.136], ["Si", 0.875, 0.375, 0.136], ["Si", 0.625, 0.625, 0.136], ["Si", 0.875, 0.875, 0.136], ["Si", 0.0118, 0.9937, 0.0899], ["Si", 0.2516, 0.2464, 0.0886], ["Si", 0.0026, 0.5014, 0.0901], ["Si", 0.2472, 0.7515, 0.0873], ["Si", 0.4958, 0.0069, 0.0894], ["Si", 0.7475, 0.2487, 0.0901], ["Si", 0.5015, 0.4997, 0.0894], ["Si", 0.7446, 0.7522, 0.0922], ["Si", 0.1352, 0.3808, 0.0441], ["Si", 0.3721, 0.1234, 0.0383], ["Si", 0.1305, 0.8781, 0.0359], ["Si", 0.3787, 0.6267, 0.0437], ["Si", 0.6162, 0.3671, 0.0421], ["Si", 0.8848, 0.1221, 0.0496], ["Si", 0.6246, 0.8812, 0.047], ["Si", 0.8696, 0.6297, 0.0477], ["Si", 0.9848, 0.2694, 0.0058], ["Si", 0.2803, 0.9841, 0.9839], ["Si", 0.9646, 0.7715, 0.9998], ["Si", 0.2744, 0.4893, 0.9957], ["Si", 0.4732, 0.2684, 0.9905], ["Si", 0.7715, 0.9894, 0.0054], ["Si", 0.487, 0.7744, 0.0009], ["Si", 0.7681, 0.4784, 0.0053], ["O", 0.3955, 0.1665, 0.6633], ["O", 0.1479, 0.1257, 0.6509], ["O", 0.6232, 0.461, 0.8586], ["O", 0.3869, 0.871, 0.9756], ["Sc", 0.5949, 0.6211, 0.8208], ["Sc", 0.1624, 0.9314, 0.8705], ["Sc", 0.4297, 0.4206, 0.8621], ["Sc", 0.5461, 0.5474, 0.6008], ["O", 0.4234, 0.5184, 0.8036], ["N", 0.0039, 0.4522, 0.5125], ["N", 0.6684, 0.6805, 0.6348], ["Sc", 0.4844, 0.8339, 0.7584], ["Sc", 0.492, 0.7572, 0.5035], ["N", 0.4098, 0.0004, 0.7442], ["O", 0.6552, 0.1047, 0.7098], ["Sc", 0.4516, 0.799, 0.9007], ["Sc", 0.0013, 0.7889, 0.804], ["Sc", 0.7177, 0.7655, 0.7065], ["O", 0.7785, 0.9177, 0.5668], ["N", 0.0167, 0.8033, 0.8726], ["O", 0.2756, 0.7844, 0.887], ["O", 0.5308, 0.9819, 0.6179], ["O", 0.9978, 0.9137, 0.6278], ["O", 0.8387, 0.4353, 0.8107], ["O", 0.4578, 0.6039, 0.8857], ["Sc", 0.0327, 0.5212, 0.5765], ["O", 0.0999, 0.3626, 0.7847], ["O", 0.788, 0.9785, 0.8844], ["N", 0.7056, 0.726, 0.8717], ["O", 0.1827, 0.5755, 0.8472], ["Sc", 0.7046, 0.3073, 0.8211], ["O", 0.3674, 0.3775, 0.4762], ["O", 0.3516, 0.2673, 0.7667], ["O", 0.7456, 0.4975, 0.9514], ["N", 0.1292, 0.1251, 0.7477], ["O", 0.5148, 0.2453, 0.849], ["Sc", 0.0211, 0.268, 0.6364], ["N", 0.1949, 0.2105, 0.5006], ["O", 0.0044, 0.2436, 0.9521], ["Sc", 0.282, 0.3186, 0.5512], ["O", 0.092, 0.3453, 0.6936], ["O", 0.6028, 0.3197, 0.7586], ["Sc", 0.5066, 0.7923, 0.6299], ["O", 0.9901, 0.4812, 0.8942], ["N", 0.0041, 0.6115, 0.7741], ["O", 0.8455, 0.4026, 0.7128], ["O", 0.9209, 0.66, 0.6053], ["Sc", 0.022, 0.4854, 0.8257], ["O", 0.6422, 0.1243, 0.4702], ["N", 0.477, 0.7197, 0.5663], ["O", 0.5441, 0.8375, 0.6946], ["O", 0.6525, 0.0761, 0.8106], ["Sc", 0.1273, 0.5067, 0.7277], ["O", 0.5428, 0.5521, 0.4894], ["O", 0.9805, 0.7033, 0.9523], ["O", 0.6594, 0.6226, 0.7574], ["Sc", 0.4822, 0.1386, 0.7879], ["O", 0.3106, 0.4269, 0.7017], ["N", 0.7164, 0.5128, 0.5664], ["N", 0.1401, 0.6214, 0.6741], ["O", 0.214, 0.5574, 0.9541], ["O", 0.3259, 0.0709, 0.828], ["Sc", 0.9875, 0.2499, 0.5143], ["O", 0.2076, 0.9574, 0.5647], ["Sc", 0.9796, 0.2593, 0.7424], ["O", 0.9887, 0.0486, 0.504], ["Sc", 0.2799, 0.769, 0.5694], ["Sc", 0.0158, 0.0119, 0.686], ["Sc", 0.2732, 0.7466, 0.688], ["O", 0.8762, 0.8719, 0.466], ["Sc", 0.2262, 0.9641, 0.7578], ["O", 0.332, 0.7254, 0.7521], ["O", 0.9114, 0.4067, 0.6143], ["O", 0.3581, 0.1591, 0.5702], ["Sc", 0.8754, 0.372, 0.9208], ["Sc", 0.3017, 0.6922, 0.8219], ["N", 0.7926, 0.3111, 0.5029], ["Sc", 0.6648, 0.1118, 0.9084], ["Sc", 0.9915, 0.7458, 0.6649], ["O", 0.632, 0.194, 0.5749], ["O", 0.4012, 0.6299, 0.6491], ["O", 0.5546, 0.7215, 0.9562], ["Sc", 0.7927, 0.5237, 0.6472], ["O", 0.4093, 0.4089, 0.5933], ["O", 0.8485, 0.1872, 0.7835], ["N", 0.4948, 0.9648, 0.509], ["Sc", 0.2486, 0.2333, 0.7051], ["Sc", 0.6594, 0.9017, 0.8387], ["O", 0.1252, 0.6359, 0.4682], ["N", 0.2479, 0.0467, 0.9328], ["Sc", 0.7653, 0.3228, 0.578], ["Sc", 0.8315, 0.5417, 0.7556], ["Sc", 0.3003, 0.0275, 0.5158], ["O", 0.9369, 0.184, 0.5767], ["O", 0.4837, 0.786, 0.8264], ["Sc", 0.5106, 0.0257, 0.686], ["O", 0.5299, 0.9789, 0.8893], ["Sc", 0.947, 0.9934, 0.5714], ["Sc", 0.4453, 0.4181, 0.7482], ["O", 0.908, 0.1703, 0.6855], ["O", 0.374, 0.3816, 0.979], ["Sc", 0.7132, 0.2803, 0.701], ["O", 0.8581, 0.8962, 0.705], ["O", 0.8565, 0.644, 0.695], ["N", 0.3025, 0.8028, 0.4992], ["N", 0.6457, 0.3701, 0.6442], ["Sc", 0.3999, 0.1294, 0.8864], ["O", 0.1954, 0.6108, 0.5801], ["O", 0.8771, 0.3744, 0.9956], ["O", 0.6704, 0.8633, 0.7691], ["Sc", 0.5028, 0.2592, 0.6165], ["Sc", 0.1461, 0.1986, 0.9121], ["Sc", 0.7299, 0.5066, 0.5019], ["O", 0.8612, 0.8799, 0.9817], ["Sc", 0.6312, 0.5943, 0.9121], ["Sc", 0.897, 0.089, 0.8413], ["O", 0.7137, 0.0765, 0.9682], ["Sc", 0.8597, 0.8103, 0.9064], ["O", 0.319, 0.8599, 0.6349], ["O", 0.7903, 0.2392, 0.8809], ["Sc", 0.2684, 0.5093, 0.6363], ["Sc", 0.7625, 0.719, 0.5765], ["Sc", 0.2859, 0.0411, 0.6188], ["N", 0.0764, 0.1169, 0.8583], ["Sc", 0.7742, 0.0159, 0.7541], ["Sc", 0.1173, 0.643, 0.9062], ["O", 0.7293, 0.7091, 0.5021], ["O", 0.8935, 0.9411, 0.8005], ["O", 0.2805, 0.2877, 0.8762], ["O", 0.1779, 0.8503, 0.8076], ["O", 0.1331, 0.8719, 0.7071], ["O", 0.5115, 0.2129, 0.9416], ["Sc", 0.6173, 0.0168, 0.5614], ["O", 0.1535, 0.3677, 0.5965], ["Sc", 0.1966, 0.2091, 0.8105]]}, "structure_after_r2scan": {"lattice_angstrom": [[10.88, 0.0, 0.0], [0.0, 10.88, 0.0], [0.0, 0.0, 30.002]], "sites_fractional": [["Si", 0.9685, 0.9847, 0.4548], ["Si", 0.2636, 0.2693, 0.4537], ["Si", 0.0359, 0.5147, 0.4622], ["Si", 0.23, 0.7381, 0.4553], ["Si", 0.5353, 0.0231, 0.4576], ["Si", 0.7339, 0.2417, 0.457], ["Si", 0.4649, 0.4775, 0.4506], ["Si", 0.7738, 0.7666, 0.4534], ["Si", 0.127, 0.3795, 0.4085], ["Si", 0.3805, 0.1244, 0.4117], ["Si", 0.1213, 0.88, 0.4111], ["Si", 0.3642, 0.626, 0.4071], ["Si", 0.6176, 0.372, 0.4088], ["Si", 0.8714, 0.1317, 0.409], ["Si", 0.6268, 0.875, 0.4094], ["Si", 0.8805, 0.6153, 0.4125], ["Si", 0.0012, 0.2515, 0.3636], ["Si", 0.2506, 0.0009, 0.3649], ["Si", 0.9993, 0.7491, 0.3646], ["Si", 0.2477, 0.4998, 0.3609], ["Si", 0.4986, 0.2467, 0.3625], ["Si", 0.7506, 0.0013, 0.3629], ["Si", 0.4993, 0.7491, 0.3638], ["Si", 0.749, 0.4992, 0.3647], ["Si", 0.125, 0.125, 0.3173], ["Si", 0.375, 0.375, 0.3173], ["Si", 0.125, 0.625, 0.3173], ["Si", 0.375, 0.875, 0.3173], ["Si", 0.625, 0.125, 0.3173], ["Si", 0.875, 0.375, 0.3173], ["Si", 0.625, 0.625, 0.3173], ["Si", 0.875, 0.875, 0.3173], ["Si", 0.0, 0.0, 0.272], ["Si", 0.25, 0.25, 0.272], ["Si", 0.0, 0.5, 0.272], ["Si", 0.25, 0.75, 0.272], ["Si", 0.5, 0.0, 0.272], ["Si", 0.75, 0.25, 0.272], ["Si", 0.5, 0.5, 0.272], ["Si", 0.75, 0.75, 0.272], ["Si", 0.125, 0.375, 0.2266], ["Si", 0.375, 0.125, 0.2266], ["Si", 0.125, 0.875, 0.2266], ["Si", 0.375, 0.625, 0.2266], ["Si", 0.625, 0.375, 0.2266], ["Si", 0.875, 0.125, 0.2266], ["Si", 0.625, 0.875, 0.2266], ["Si", 0.875, 0.625, 0.2266], ["Si", 0.0, 0.25, 0.1813], ["Si", 0.25, 0.0, 0.1813], ["Si", 0.0, 0.75, 0.1813], ["Si", 0.25, 0.5, 0.1813], ["Si", 0.5, 0.25, 0.1813], ["Si", 0.75, 0.0, 0.1813], ["Si", 0.5, 0.75, 0.1813], ["Si", 0.75, 0.5, 0.1813], ["Si", 0.125, 0.125, 0.136], ["Si", 0.375, 0.375, 0.136], ["Si", 0.125, 0.625, 0.136], ["Si", 0.375, 0.875, 0.136], ["Si", 0.625, 0.125, 0.136], ["Si", 0.875, 0.375, 0.136], ["Si", 0.625, 0.625, 0.136], ["Si", 0.875, 0.875, 0.136], ["Si", 0.0114, 0.9939, 0.09], ["Si", 0.2519, 0.2462, 0.0888], ["Si", 0.0022, 0.5012, 0.0901], ["Si", 0.247, 0.7515, 0.0874], ["Si", 0.4967, 0.0059, 0.0895], ["Si", 0.7476, 0.2489, 0.0901], ["Si", 0.501, 0.4997, 0.0896], ["Si", 0.745, 0.7516, 0.092], ["Si", 0.1349, 0.3803, 0.0443], ["Si", 0.3728, 0.1227, 0.0386], ["Si", 0.1298, 0.8779, 0.0357], ["Si", 0.3779, 0.6264, 0.0437], ["Si", 0.6156, 0.3668, 0.0421], ["Si", 0.884, 0.1218, 0.0495], ["Si", 0.6249, 0.8806, 0.0468], ["Si", 0.8699, 0.6293, 0.0473], ["Si", 0.9846, 0.2692, 0.006], ["Si", 0.2809, 0.9846, 0.9843], ["Si", 0.9648, 0.7708, 0.9995], ["Si", 0.2743, 0.4877, 0.9962], ["Si", 0.4727, 0.267, 0.9908], ["Si", 0.7716, 0.9891, 0.0052], ["Si", 0.4867, 0.7738, 0.0011], ["Si", 0.7679, 0.4776, 0.0054], ["O", 0.3969, 0.1707, 0.664], ["O", 0.1501, 0.1278, 0.6505], ["O", 0.6234, 0.4607, 0.8591], ["O", 0.3867, 0.8708, 0.9761], ["Sc", 0.5967, 0.6194, 0.8205], ["Sc", 0.1619, 0.9299, 0.871], ["Sc", 0.4309, 0.4198, 0.8621], ["Sc", 0.5414, 0.5501, 0.6003], ["O", 0.4253, 0.5183, 0.8039], ["N", 0.0129, 0.4475, 0.5124], ["N", 0.6677, 0.6827, 0.635], ["Sc", 0.4862, 0.8321, 0.7578], ["Sc", 0.4919, 0.7592, 0.5029], ["N", 0.4126, 0.0005, 0.7446], ["O", 0.6569, 0.1056, 0.7098], ["Sc", 0.4504, 0.7976, 0.9011], ["Sc", 0.0051, 0.7913, 0.8028], ["Sc", 0.7182, 0.7653, 0.7055], ["O", 0.7732, 0.9184, 0.5669], ["N", 0.0162, 0.8032, 0.8715], ["O", 0.2749, 0.7827, 0.8877], ["O", 0.5221, 0.9857, 0.6174], ["O", 0.9982, 0.9165, 0.6271], ["O", 0.8368, 0.4377, 0.8102], ["O", 0.4564, 0.6036, 0.8857], ["Sc", 0.0337, 0.5209, 0.5759], ["O", 0.0988, 0.3633, 0.7852], ["O", 0.7882, 0.9772, 0.8833], ["N", 0.7048, 0.7247, 0.8717], ["O", 0.1824, 0.576, 0.8467], ["Sc", 0.7065, 0.3073, 0.8209], ["O", 0.3648, 0.3776, 0.4747], ["O", 0.3523, 0.2699, 0.767], ["O", 0.7447, 0.4961, 0.9514], ["N", 0.1312, 0.1283, 0.7477], ["O", 0.5173, 0.2442, 0.8499], ["Sc", 0.0209, 0.2685, 0.6364], ["N", 0.1961, 0.2099, 0.5001], ["O", 0.0058, 0.2436, 0.9523], ["Sc", 0.2794, 0.3213, 0.5509], ["O", 0.091, 0.347, 0.6933], ["O", 0.6023, 0.321, 0.7591], ["Sc", 0.5048, 0.7944, 0.63], ["O", 0.9906, 0.4803, 0.8943], ["N", 0.0048, 0.6124, 0.7735], ["O", 0.8456, 0.402, 0.7128], ["O", 0.9201, 0.662, 0.6031], ["Sc", 0.0205, 0.4868, 0.8255], ["O", 0.6416, 0.1262, 0.4701], ["N", 0.4786, 0.7233, 0.5662], ["O", 0.5454, 0.8404, 0.6942], ["O", 0.6532, 0.0758, 0.8108], ["Sc", 0.1261, 0.5084, 0.7271], ["O", 0.5364, 0.5523, 0.4898], ["O", 0.9818, 0.7047, 0.9517], ["O", 0.6597, 0.6235, 0.757], ["Sc", 0.4827, 0.1404, 0.7881], ["O", 0.3082, 0.431, 0.7023], ["N", 0.712, 0.5138, 0.5658], ["N", 0.138, 0.6238, 0.6735], ["O", 0.2141, 0.5545, 0.9542], ["O", 0.3281, 0.0733, 0.8272], ["Sc", 0.9872, 0.2491, 0.5134], ["O", 0.2123, 0.958, 0.5645], ["Sc", 0.9798, 0.2596, 0.7425], ["O", 0.9897, 0.0465, 0.5042], ["Sc", 0.2802, 0.7699, 0.5689], ["Sc", 0.0183, 0.0118, 0.6856], ["Sc", 0.2714, 0.7491, 0.6885], ["O", 0.875, 0.8707, 0.4669], ["Sc", 0.2294, 0.9682, 0.7591], ["O", 0.3336, 0.7232, 0.7521], ["O", 0.9098, 0.4072, 0.6134], ["O", 0.3578, 0.1627, 0.5698], ["Sc", 0.8756, 0.3712, 0.921], ["Sc", 0.3032, 0.6918, 0.8218], ["N", 0.7923, 0.3133, 0.5025], ["Sc", 0.6657, 0.1109, 0.9075], ["Sc", 0.9882, 0.7455, 0.6625], ["O", 0.6322, 0.195, 0.5748], ["O", 0.4007, 0.6315, 0.6481], ["O", 0.5535, 0.7203, 0.9564], ["Sc", 0.7897, 0.5219, 0.6464], ["O", 0.4078, 0.4109, 0.5925], ["O", 0.8481, 0.1879, 0.7836], ["N", 0.493, 0.9676, 0.5081], ["Sc", 0.2484, 0.2367, 0.7046], ["Sc", 0.6554, 0.9007, 0.8386], ["O", 0.1256, 0.635, 0.4693], ["N", 0.2502, 0.0472, 0.9328], ["Sc", 0.7652, 0.323, 0.5766], ["Sc", 0.8317, 0.5428, 0.7546], ["Sc", 0.3002, 0.0325, 0.5157], ["O", 0.9356, 0.1848, 0.576], ["O", 0.4843, 0.7849, 0.8264], ["Sc", 0.5112, 0.0285, 0.6862], ["O", 0.529, 0.9779, 0.8891], ["Sc", 0.9407, 0.9951, 0.5713], ["Sc", 0.445, 0.4201, 0.7481], ["O", 0.9111, 0.17, 0.6855], ["O", 0.3731, 0.3794, 0.9793], ["Sc", 0.712, 0.2814, 0.7014], ["O", 0.8588, 0.8952, 0.7043], ["O", 0.8562, 0.6427, 0.6938], ["N", 0.3029, 0.7991, 0.4993], ["N", 0.6434, 0.373, 0.6448], ["Sc", 0.401, 0.1284, 0.8866], ["O", 0.1955, 0.6115, 0.5801], ["O", 0.8767, 0.3736, 0.9959], ["O", 0.6716, 0.8633, 0.7694], ["Sc", 0.5016, 0.2609, 0.616], ["Sc", 0.1479, 0.2002, 0.9122], ["Sc", 0.7208, 0.5067, 0.5011], ["O", 0.8609, 0.8789, 0.9819], ["Sc", 0.6297, 0.5924, 0.912], ["Sc", 0.8987, 0.0888, 0.8411], ["O", 0.7159, 0.0746, 0.9671], ["Sc", 0.8589, 0.8104, 0.9059], ["O", 0.3173, 0.86, 0.6352], ["O", 0.7926, 0.2388, 0.8807], ["Sc", 0.2673, 0.511, 0.636], ["Sc", 0.7592, 0.7194, 0.5758], ["Sc", 0.2892, 0.0415, 0.6184], ["N", 0.0789, 0.117, 0.8583], ["Sc", 0.7753, 0.0149, 0.7541], ["Sc", 0.1182, 0.6407, 0.9061], ["O", 0.7225, 0.7097, 0.501], ["O", 0.9004, 0.9441, 0.7986], ["O", 0.2823, 0.2878, 0.876], ["O", 0.182, 0.8506, 0.8084], ["O", 0.1362, 0.8756, 0.7083], ["O", 0.5119, 0.2118, 0.9421], ["Sc", 0.6129, 0.0185, 0.5611], ["O", 0.1535, 0.37, 0.5975], ["Sc", 0.199, 0.2129, 0.8107]]}, "definitions": "The barrier for holes is the channel's valence edge less the insulator's, and that for electrons is the insulator's conduction edge less the channel's. By our own rule, the glass's valence edge passes over one filled level for every 20 anions, which in oxides usually puts it 0.2 to 0.7 eV under the highest, and with nitrogen can put it further. Its conduction edge passes over up to as many empty levels that are spread over fewer than ten atoms.", "run_times": ["r²SCAN and HSE06 on the channel's crystal in our DFT code (8 atoms): 26 s on 16 vCPUs (Intel Xeon).", "melt, quench and vibrations of the glass with PET-MAD, 6 runs (111 atoms): 2,150 to 3,052 s each on 4 vCPUs (AMD EPYC).", "r²SCAN relaxation of the glass in our DFT code, 6 runs (111 atoms): 110 to 564 s each on 16 vCPUs (AMD EPYC).", "levels of the glass in our DFT code, once with HSE06 and twice with dielectric-dependent PBE0, 6 runs (111 atoms): 247 to 531 s each on 16 vCPUs (AMD EPYC).", "melt and quench of the insulator on the channel with PET-MAD, 10 runs (223 atoms): 860 to 1,431 s each on 16 vCPUs (AMD EPYC, Intel Xeon).", "r²SCAN relaxation of the stack in our DFT code, 10 runs (223 atoms): 132 to 344 s each on 16 vCPUs (Intel Xeon)."]}